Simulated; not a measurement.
{"formula": "Ca11Ga7", "space_group": "Fm-3m", "property": "a calculation that gave no result", "of": {"calculation": "the Boltzmann equation for a metal", "settings": {"spin-orbit": false, "functional": "r2SCAN"}}, "method": {"name": "An attempt at harmonic phonons and their coupling to the electrons by linear response in r²SCAN, without spin–orbit coupling, and then at the Boltzmann equation", "program": "dft"}, "structure": {"cell": {"a": 16.023}, "sites": [["Ca", "4a", 0, 0, 0], ["Ca", "4b", 0.5, 0.5, 0.5], ["Ca", "32f", 0.3701, 0.3701, 0.3701], ["Ca", "48h", 0, 0.1678, 0.1678], ["Ga", "24e", 0.2799, 0, 0], ["Ga", "32f", 0.1913, 0.1913, 0.1913]], "relaxed_in": "r²SCAN", "starting_structure": "a calculated one from the Materials Project"}, "ground_state": {"method": "r²SCAN", "program": "dft", "energy_above_hull_meV_per_atom": 10, "magnetic_order": "none"}, "notes_on_the_results": {"notes": ["No value is given. The calculation needed more memory than a run is given here."]}, "run_times": {"this_calculation": ["r²SCAN single point (36 atoms, 2×2×2 k-mesh): 17 s on 4 vCPUs (Intel Xeon).", "r²SCAN single point (36 atoms, 5×5×5 k-mesh): 9 s on 16 vCPUs (AMD EPYC).", "r²SCAN relaxation (36 atoms, 4×4×4 k-mesh, 2 steps): 10 s on 16 vCPUs (AMD EPYC).", "r²SCAN DFPT electron–phonon coupling with its ground state, Boltzmann resistivity and Eliashberg equations, out of memory (36 atoms, 3×3×3 k-mesh, 1×1×1 q-mesh): 3.2 h on 60 vCPUs (Intel Xeon).", "Together these used 191 vCPU-hours."]}}